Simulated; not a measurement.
{"formula": "Sr2LaPt4Ga3", "space_group": "P-4m2", "property": "electric field gradients and quadrupole couplings", "method": {"name": "r²SCAN", "program": "dft", "known_error": "These runs use's own PAW data, which differ from the ground state's."}, "notes": ["The gradients are for atoms at rest. Vzz is the tensor's principal value of largest size. A coupling is the size of eQVzz/h, for the isotope's tabulated quadrupole moment Q (Stone, IAEA, INDC(NDS)-0833, 2021). A site's number counts its element's sites in the structure's order.", "Spin–orbit coupling is left out, which can move the gradients at and beside Pt. In our tests it moved some heavy elements' by next to nothing, and Bi's in Bi₂Se₃ by over half."], "caution": "Some of these results are doubtful; see the notes after them.", "structure": {"cell": {"a": 4.476, "c": 11.047}, "sites": [["Sr", "2g", 0, 0.5, 0.2791], ["La", "1a", 0, 0, 0], ["Pt", "1c", 0.5, 0.5, 0.5], ["Pt", "1d", 0, 0, 0.5], ["Pt", "2g", 0, 0.5, 0.8403], ["Ga", "1b", 0.5, 0.5, 0], ["Ga", "2g", 0, 0.5, 0.6115]], "relaxed_in": "r²SCAN", "starting_structure": "a calculated one from the Alexandria database"}, "values": {"sites": {"Sr": {"Vzz_1e21_V_per_m2": 2.71, "asymmetry": 0.57, "isotope": "87Sr", "quadrupole_coupling_size_MHz": 20.0, "highest_NQR_line_MHz": 3.24}, "La": {"Vzz_1e21_V_per_m2": 19.2, "asymmetry": 0.0, "isotope": "139La", "quadrupole_coupling_size_MHz": 95.8, "highest_NQR_line_MHz": 20.5}, "Pt1": {"Vzz_1e21_V_per_m2": 16.9, "asymmetry": 0.0, "Vzz_axis": "along c"}, "Pt2": {"Vzz_1e21_V_per_m2": 14.3, "asymmetry": 0.0, "Vzz_axis": "along c"}, "Pt3": {"Vzz_1e21_V_per_m2": 42.1, "asymmetry": 0.3, "Vzz_axis": "at right angles to c"}, "Ga1": {"Vzz_1e21_V_per_m2": 0.12, "asymmetry": 0.0, "isotope": "69Ga", "quadrupole_coupling_size_MHz": 0.481, "highest_NQR_line_MHz": 0.24}, "Ga2": {"Vzz_1e21_V_per_m2": -3.11, "asymmetry": 0.02, "isotope": "69Ga", "quadrupole_coupling_size_MHz": 12.8, "highest_NQR_line_MHz": 6.42}}}, "ground_state": {"method": "r²SCAN", "program": "dft", "energy_above_hull_meV_per_atom": 97, "magnetic_order": "none"}, "notes_on_the_results": {"notes": ["By Löwdin's projections in the DFT code, Pt1's d orbitals hold 9.07 electrons, and dxy + dx²−y² − (dxz + dyz)/2 − dz² is −0.10, with z along the axis of Vzz; Pt2's d orbitals hold 9.06 electrons, and dxy + dx²−y² − (dxz + dyz)/2 − dz² is −0.09, with z along the axis of Vzz; Pt3's d orbitals hold 9.01 electrons, and dxy + dx²−y² − (dxz + dyz)/2 − dz² is 0.00, with z along the axis of Vzz. These counts move charge from anions to cations, so they compare only between sites with like neighbours, and to about 0.03 electron. A positive imbalance makes Vzz more positive, but uneven p orbitals, which aren't counted, often outweigh it.", "The gradient at Pt1, Pt2 and Pt3 is what is left of large parts that cancel.", "At Sr, La, Ga1 and Ga2, a coarser mesh of k-points may change the gradient by up to a quarter, or by 0.04 × 10²¹ V/m² where it is small.", "We haven't compared a gradient at Pt1, Pt2 and Pt3 with measurement, so the known error doesn't cover it."]}, "run_times": {"this_property": ["r²SCAN single point with electric field gradients (10 atoms, 1,690 k-points): 3.1 min on 4 vCPUs (Intel Xeon).", "r²SCAN single point with electric field gradients on a coarser k-mesh as a check (10 atoms, 784 k-points): 1.8 min on 4 vCPUs (Intel Xeon).", "r²SCAN single point (10 atoms, 384 k-points): 37 s on 4 vCPUs (AMD EPYC).", "Together these used 22 vCPU-minutes."]}}